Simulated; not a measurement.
{"formula": "C10H8CdN6Se2", "space_group": "P2_1/c", "property": "orbital make-up of the electronic states", "method": {"name": "r²SCAN+rVV10, with Löwdin's projections of the states", "program": "our DFT code", "known_error": "In our tests on 61 crystals, our DFT code and VASP agreed within 0.05 eV on a centre and 1 point on a share nine times in ten, but another choice of orbitals often changes a share by 10 to 60% of itself, and typically moves a centre by 0.1 eV, or by 0.3 for an early metal's d and 0.7 for a metal's p."}, "notes": ["Our DFT code projects the states on free atoms' orbitals, made orthogonal by Löwdin's method, and our own script averages over energy, so counts and shares are approximate.", "A shell's centre is the mean energy of the middle 80% of its filled states, over all its element's atoms, and its marks are the means around their 10% and 90% points. Its count includes its share of the bonds, so a formally empty shell has one too.", "What a shell has below the lowest energy that is counted, as in the 2s bands of N, O and F, is left out, so its count can be short.", "In our tests against measurement (in arXiv:1505.05245 and arXiv:2007.11150), r²SCAN put the d states of Zn and Cd 1.6 to 3.2 eV too high.", "Energies are from the valence-band top, and states are counted down to −12 eV, or −17 for Cd 4d. A shell may have gaps between its marks, so its centre is a mean and needn't be a level. Weight in a distant band can pull a mark far out, and the centre too.", "The shares of the highest filled and the lowest empty state are means over any states that are degenerate with them. Those within 0.3 eV can differ, since a flatter band nearby can outweigh that state.", "The rest of the states lies in shells that aren't named, such as most elements' outer s, or in no orbital, as between the atoms. Most metals' empty p shells aren't projected on, so their neighbours' counts and shares take in part of that weight.", "These states are calculated without spin–orbit coupling, which would split Se 4p.", "The remaining notes are on the crystal's structure and ground state.", "The gap in r²SCAN+rVV10 is typically 20 to 30% too narrow, by our tests."], "structure": {"cell": {"a": 8.276, "b": 5.965, "c": 13.565, "beta": 92.72}, "sites": [["Cd", "2a", 0, 0, 0], ["C", "4e", 0.0964, 0.0122, 0.6134], ["C", "4e", 0.3016, 0.718, 0.9142], ["C", "4e", 0.3472, 0.0948, 0.9098], ["C", "4e", 0.4678, 0.1642, 0.1524], ["C", "4e", 0.4915, 0.0574, 0.8655], ["N", "4e", 0.1118, 0.1818, 0.5714], ["N", "4e", 0.2514, 0.5751, 0.4341], ["N", "4e", 0.4383, 0.6644, 0.8726], ["H", "4e", 0.2218, 0.583, 0.9344], ["H", "4e", 0.3063, 0.2619, 0.9271], ["H", "4e", 0.3563, 0.2056, 0.1872], ["H", "4e", 0.4306, 0.6947, 0.6536], ["Se", "4e", 0.0714, 0.7544, 0.6779]], "relaxed_in": "r²SCAN+rVV10", "starting_structure": "a measured one from the Crystallography Open Database"}, "values": {"filled_shells": {"Cd 4d": {"electrons_per_atom": 10.0, "centre_eV": -7.17, "lower_mark_eV": -8.0, "upper_mark_eV": -5.6}, "C 2p": {"electrons_per_atom": 2.5, "centre_eV": -5.24, "lower_mark_eV": -9.1, "upper_mark_eV": -2.2}, "N 2p": {"electrons_per_atom": 3.6, "centre_eV": -4.05, "lower_mark_eV": -8.5, "upper_mark_eV": -1.0}, "H 1s": {"electrons_per_atom": 0.7, "centre_eV": -6.36, "lower_mark_eV": -9.9, "upper_mark_eV": -3.2}, "Se 4p": {"electrons_per_atom": 4.3, "centre_eV": -1.55, "lower_mark_eV": -5.8, "upper_mark_eV": -0.2}}, "shares_within_0.3_eV_of_the_valence_band_top_percent": {"Se 4p": 73, "N 2p": 21, "Cd 4d": 2, "C 2p": 1, "the rest": 3}, "shares_within_0.3_eV_of_the_conduction_band_bottom_percent": {"C 2p": 62, "N 2p": 33, "the rest": 4}, "shares_of_the_highest_filled_state_percent": {"Se 4p": 75, "N 2p": 20, "Cd 4d": 2, "C 2p": 1, "the rest": 2}, "shares_of_the_lowest_empty_state_percent": {"C 2p": 59, "N 2p": 36, "the rest": 5}}, "ground_state": {"method": "r²SCAN+rVV10", "program": "our DFT code", "energy_above_hull_meV_per_atom": 276, "magnetic_order": "none"}, "notes_on_the_results": {"notes": ["The remaining notes are on the crystal's structure and ground state.", "Its volume ends 6% smaller than in the measured structure from which it began. The calculation leaves out thermal and zero-point expansion."]}, "run_times": {"this_property": ["Our DFT code, r²SCAN+rVV10 single point with density of states (54 atoms, 45 k-points, 280-point k-mesh for the density of states): 1.7 min on 16 vCPUs (AMD EPYC)."]}}